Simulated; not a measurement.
{"formula": "Hf3ZrPd2", "space_group": "P4mm", "property": "optical response and colour of a metal", "method": {"name": "r²SCAN", "program": "dft", "known_error": "In our tests on 21 metals, its reflectance near 633 nm missed the measured one by 4 percentage points in the median, but by 19 to 28 in copper, TiN and AuAl₂, and in an earlier test by 38 in VN."}, "notes": ["The spectrum is that of independent particles, without local fields or spin–orbit coupling. The free electrons' damping isn't calculated, but taken as 0.1 eV. The transitions between bands are smeared by 0.1 eV, and their lifetimes, which would smooth peaks and dips, are left out.", "A reflectance is a flat surface's at normal incidence, and the colour is that of its mirror reflection in daylight. They and ε are means over polarisations. The film is free-standing and has that mean ε, and the sunlight is AM1.5G. The sphere is far smaller than the wavelength, and a value for a range is a mean over photon energy. The dip is the lowest clear local minimum from 390 to 750 nm, and its place is only rough.", "The lowest plasmon is taken as the first energy at which ε₁ rises through zero with an ε₂ under 2, or under 5 if that zero is sharp. The strongest peak of energy loss can lie far higher. Over 8 eV ε₁ often grazes zero, so the plasmon can be many eV wide, and another zero could have counted. Its energy hasn't been tested against measurement."], "structure": {"cell": {"a": 3.284, "c": 10.824}, "sites": [["Hf", "1a", 0, 0, 0], ["Hf", "1a", 0, 0, 0.3128], ["Hf", "1b", 0.5, 0.5, 0.4955], ["Zr", "1b", 0.5, 0.5, 0.8135], ["Pd", "1a", 0, 0, 0.6491], ["Pd", "1b", 0.5, 0.5, 0.1547]], "relaxed_in": "r²SCAN", "starting_structure": "a calculated one from the Open Quantum Materials Database"}, "values": {"unscreened_plasma_energy_of_free_electrons_eV": 4.45, "least_unscreened_plasma_energy_over_polarisations_eV": 3.91, "polarisation_of_plasmon_and_onset": "across c", "lowest_plasmon_eV": 12.79, "interband_onset_eV": null, "reflectance_percent": {"450 nm": 56, "550 nm": 59, "633 nm": 62, "650 nm": 61}, "permittivity_at_633_nm": {"ε1": -2.5, "ε2": 31}, "dip_in_reflectance": {"wavelength_nm": 420, "reflectance_percent": 53}, "interband_ε2": {"0.5 eV": 31, "0.75 eV": 33, "1 eV": 31, "1.25 eV": 27, "1.5 eV": 25, "2 eV": 30, "3 eV": 16, "5 eV": 12}, "plasmonic_quality_−ε1/ε2_at_633_nm": 0.08, "colour_CIELAB": {"L*": 81, "a*": 2, "b*": 4, "C*": 4}, "sunlight_absorbed_by_an_opaque_piece_percent": 41, "daylight_through_a_10_nm_film_percent": 19, "width_of_hyperbolic_range_eV": 0.0, "absorption_of_a_small_sphere_in_water_um2_per_um3": {"400 to 700 nm": 14, "700 to 1350 nm": 4.5}, "mean_interband_ε2_from_800_to_2500_nm": 30}, "ground_state": {"method": "r²SCAN", "program": "dft", "energy_above_hull_meV_per_atom": 0, "magnetic_order": "none"}, "notes_on_the_results": {"notes": ["The free electrons' plasma energy is 4.45 eV (4.7 across c and 3.9 along c). The plasmon is given for light polarised across c, where the crystal conducts best. That polarisation's ε₁ first rises through zero at 0.76 eV, but with an ε₂ of 28 that is too damped to count as a plasmon. The lowest zero that is sharp, or has little loss, is the plasmon at 12.79 eV.", "Up to 8 eV, the mean ε₂ of the transitions between bands has local peaks of 33 at 1.8 eV and 12 at 5.0 eV. For light polarised across c, the ε₂ of the transitions between bands is already over 1 at 0.3 eV, the lowest energy that is looked at, so no onset is given. A clear window, in which it stays under 1 just above the plasmon, is looked for only where the plasmon lies under 5 eV.", "At 633 nm, depending on the polarisation, it reflects 64% across c and 57% along c, a contrast of 7 points.", "Between 0.5 and 5 eV, a small sphere of it in water absorbs with its most prominent peak at 4.00 eV, where its cross-section for each volume is 54 μm² per μm³ and ε is −1.4 + 6.6i for the polarisation that absorbs most. The sphere's plasmon needs ε₁ near −3.5 and a small ε₂.", "From 0.76 eV to 1.70 eV, ε₁ is negative for one polarisation and positive for another, and that is the widest of several such stretches. But to count as hyperbolic it has to be larger in size than ε₂ in both, and no such range is 0.05 eV wide. Within that stretch it comes nearest at 1.28 eV, where ε is 8.3 + 28i across c and −7.8 + 27i along c."]}, "run_times": {"this_property": ["r²SCAN single point with independent-particle optics (6 atoms, 484 k-points, 65 empty bands, k·p interpolation between the k-points): 25 min on 4 vCPUs (AMD EPYC)."]}}